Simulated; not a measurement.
{"material": "amorphous Si₅₃Zr₂₃Ca₁₈Y₆ oxynitride with 17% N", "family": "silicate glasses and oxynitrides", "design": {"base": "Si", "second": "Ca", "second_percent": 18, "third": "Zr", "third_percent": 23, "fourth": "Y", "fourth_percent": 6, "nitrogen": 17}, "nominal_atomic_percent": {"Ca": 6.79, "N": 10.58, "O": 51.68, "Si": 20.0, "Y": 2.26, "Zr": 8.68}, "method": "One cell of this glass, which learned potentials quenched from the melt and DFT then relaxed. One cell's values scatter about the glass's. Springs kept the hot anions from pairing. So fast a quench leaves more disorder than a real glass has, and the composition may really crystallise or unmix. VASP then calculated the cells in r²SCAN+rVV10 at one k-point, without spin. A cell counts as relaxed if no force is over 0.15 eV/Å. A learned potential proposes how the ions follow a strain or a field, and directions in which it slides are pinned. That can leave one cell's modulus a fifth too high. The moduli are Voigt's averages, an upper bound. Neighbours are counted within 1.32 times the cation's usual distance to its three nearest anions, and their means are over the cations. The mean bond length averages each kind of bond's median. The formation energy is from the elements' crystals and molecules, whose runs had their own cutoff and k-meshes, with no correction. The electrons' responses are plain r²SCAN's. The spectrum is of independent electrons on a finer mesh, with the empty bands raised by HSE06's shift. Tauc's line is fitted where α is 30,000 to 200,000 per cm, and no gap is given where it ends well below the cells' lowest transitions. The index is at 633 nm, from ε∞ in a finite field, with that spectrum's dispersion.", "check_against_measurements": {"summary": "Against measurements on dense films and bulk glasses of oxides and oxynitrides, this method's mean error, and its root-mean-square error in a change, were: density 1% low and 5% (45 cases); Young's modulus 18% low and 21% (29 cases); index 1% high and 3% (34 cases); dielectric constant κ 3% low and 37% (76 cases); Tauc gap 13% low and 23% (31 cases, and 1 with no value). Over amorphous materials of all sorts, they were 1% high and 2% for 50 bond lengths, and 1% high and 13% for 53 coordination numbers. No formation energy or thermal conductivity was compared.", "properties": {"density": {"bar": "met", "least_change_taken_as_resolved": "12%"}, "Young's modulus": {"bar": "missed, with an error in a change of 21% (23% among films), against a bar of 11% and 64% for predicting no change", "least_change_taken_as_resolved": "26%"}, "refractive index": {"bar": "missed, with an error in a change of 4.1% among films, against a bar of 3.5% and 19% for predicting no change", "least_change_taken_as_resolved": "7%"}, "dielectric constant κ": {"bar": "missed, with an error in a change of 37% (45% among films), against a bar of 15% and 90% for predicting no change", "least_change_taken_as_resolved": "45%"}, "Tauc gap": {"bar": "missed, with an error in a change of 23%, against a bar of 9% and 39% for predicting no change", "least_change_taken_as_resolved": "26%"}, "mean bond length": {"bar": "missed, with an error in a change of 2.7% among films, against a bar of 2% and 22% for predicting no change", "least_change_taken_as_resolved": "4%"}, "mean coordination number": {"bar": "missed, with an error in a change of 13% (15% among films), against a bar of 10% and 69% for predicting no change", "least_change_taken_as_resolved": "17%"}}}, "atoms_in_the_cell": {"Ca": 6, "N": 11, "O": 52, "Si": 20, "Y": 3, "Zr": 9}, "density_g_per_cm3": 3.589, "youngs_modulus_gpa": 99.704, "mean_coordination": 5.184, "mean_bond_length_angstrom": 2.036, "formation_energy_ev_per_atom": -2.92, "bulk_modulus_gpa": 76.075, "shear_modulus_gpa": 38.899, "failures": [], "structure_from_the_learned_potential": {"cubic_cell_side_angstrom": 11.04, "positions_angstrom": {"Ca": [[3.746, 4.402, 0.717], [3.475, 9.22, 7.53], [0.977, 7.943, 10.439], [2.371, 6.58, 5.155], [10.301, 3.678, 5.807], [5.736, 7.085, 6.368]], "N": [[6.222, 2.048, 6.447], [1.493, 5.64, 8.874], [5.619, 8.245, 10.878], [1.428, 2.2, 4.974], [1.569, 1.447, 9.459], [8.789, 6.715, 3.846], [10.286, 7.294, 8.767], [7.803, 7.68, 9.602], [8.804, 4.792, 1.646], [4.739, 6.162, 2.012], [1.024, 0.215, 3.407]], "O": [[5.657, 8.694, 8.092], [3.941, 8.578, 5.327], [1.105, 3.151, 7.368], [6.285, 5.64, 8.096], [5.474, 0.344, 0.926], [3.84, 5.122, 4.484], [7.587, 2.567, 0.266], [6.835, 10.29, 10.111], [8.383, 6.907, 6.618], [10.183, 3.413, 10.829], [8.339, 10.356, 1.441], [7.155, 7.854, 2.135], [3.656, 0.645, 3.846], [4.793, 9.027, 2.551], [1.715, 3.931, 0.038], [3.648, 9.87, 9.881], [8.151, 4.911, 10.159], [7.813, 1.344, 8.438], [0.813, 9.004, 1.777], [10.23, 9.559, 5.491], [3.365, 7.344, 9.47], [0.771, 6.489, 1.434], [1.558, 0.494, 6.88], [10.269, 4.762, 8.173], [10.405, 0.774, 7.949], [4.855, 0.987, 8.774], [3.453, 6.695, 7.09], [2.718, 2.48, 2.493], [8.243, 4.015, 4.292], [2.633, 7.539, 3.081], [2.424, 0.005, 1.077], [1.122, 9.781, 8.812], [3.924, 4.681, 8.815], [3.141, 8.078, 0.766], [6.715, 8.641, 4.612], [4.681, 10.879, 6.374], [3.573, 2.224, 6.855], [6.241, 6.106, 4.142], [0.294, 6.393, 6.392], [6.227, 3.179, 8.924], [9.434, 1.493, 5.15], [10.846, 0.167, 1.055], [0.403, 7.485, 4.004], [8.892, 9.78, 8.336], [8.229, 3.799, 7.223], [4.441, 2.281, 0.158], [5.407, 3.623, 2.899], [9.912, 9.107, 10.697], [6.165, 0.651, 3.448], [10.617, 4.655, 3.657], [9.205, 0.537, 10.28], [5.559, 5.022, 10.66]], "Si": [[8.641, 3.829, 0.24], [7.237, 7.37, 3.7], [9.552, 10.532, 0.419], [3.063, 6.038, 8.484], [3.958, 7.636, 2.14], [5.525, 4.665, 9.114], [4.867, 1.27, 7.109], [0.159, 6.121, 8.003], [2.19, 1.457, 3.674], [9.035, 5.061, 3.343], [0.908, 0.268, 8.429], [7.186, 2.688, 7.628], [2.013, 2.136, 6.522], [5.004, 5.214, 3.427], [6.487, 8.77, 9.447], [1.073, 10.619, 1.868], [4.009, 8.423, 10.491], [9.047, 0.307, 8.701], [1.067, 7.6, 2.571], [9.258, 8.472, 9.29]], "Y": [[7.41, 2.106, 4.546], [6.987, 6.35, 0.498], [0.221, 4.391, 1.585]], "Zr": [[6.314, 1.36, 10.315], [6.475, 9.647, 1.257], [3.188, 0.77, 10.433], [0.75, 3.534, 9.421], [8.394, 5.806, 8.269], [4.732, 1.737, 2.381], [4.98, 9.955, 4.537], [10.976, 0.323, 5.21], [9.904, 7.595, 5.386]]}}, "structure_relaxed_by_dft": {"cubic_cell_side_angstrom": 10.999, "positions_angstrom": {"Ca": [[3.719, 4.479, 0.607], [3.422, 9.176, 7.528], [0.99, 7.89, 10.416], [2.362, 6.518, 5.155], [10.257, 3.657, 5.785], [5.746, 7.114, 6.416]], "N": [[6.236, 1.992, 6.349], [1.516, 5.656, 8.906], [5.626, 8.365, 10.934], [1.379, 2.252, 4.96], [1.518, 1.388, 9.431], [8.713, 6.673, 3.876], [10.239, 7.241, 8.771], [7.763, 7.676, 9.595], [8.729, 4.775, 1.668], [4.754, 6.115, 2.0], [1.063, 0.173, 3.458]], "O": [[5.624, 8.717, 8.134], [3.831, 8.533, 5.308], [1.131, 3.163, 7.371], [6.273, 5.633, 8.06], [5.281, 0.307, 0.742], [3.766, 5.021, 4.415], [7.558, 2.537, 0.257], [6.913, 10.35, 10.038], [8.329, 6.909, 6.621], [10.13, 3.385, 10.834], [8.344, 10.438, 1.41], [7.126, 7.901, 2.187], [3.672, 0.716, 3.874], [4.717, 8.978, 2.594], [1.699, 3.869, 0.053], [3.541, 9.823, 9.847], [8.13, 4.914, 10.138], [7.826, 1.351, 8.36], [0.834, 8.953, 1.773], [10.143, 9.527, 5.465], [3.482, 7.278, 9.466], [0.737, 6.421, 1.43], [1.63, 0.509, 6.832], [10.252, 4.722, 8.196], [10.385, 0.731, 7.76], [4.826, 1.001, 8.705], [3.463, 6.655, 7.072], [2.651, 2.475, 2.471], [8.151, 3.958, 4.273], [2.61, 7.425, 3.074], [2.475, 0.018, 1.134], [1.106, 9.684, 8.656], [3.923, 4.631, 8.806], [3.126, 8.015, 0.768], [6.637, 8.602, 4.665], [4.624, 10.823, 6.359], [3.599, 2.274, 6.768], [6.166, 6.076, 4.167], [0.288, 6.345, 6.4], [6.226, 3.16, 8.833], [9.362, 1.48, 5.055], [10.862, 0.19, 1.088], [0.377, 7.44, 4.0], [8.883, 9.726, 8.285], [8.223, 3.809, 7.172], [4.387, 2.347, 0.141], [5.41, 3.536, 2.892], [9.903, 9.098, 10.667], [6.144, 0.426, 3.17], [10.538, 4.636, 3.683], [9.352, 0.574, 10.154], [5.595, 5.027, 10.615]], "Si": [[8.59, 3.823, 0.263], [7.167, 7.344, 3.732], [9.575, 10.553, 0.39], [3.084, 6.009, 8.477], [3.939, 7.576, 2.146], [5.534, 4.642, 9.075], [4.854, 1.272, 7.042], [0.18, 6.086, 8.019], [2.169, 1.475, 3.7], [8.953, 5.034, 3.357], [0.92, 0.234, 8.339], [7.187, 2.674, 7.526], [2.028, 2.17, 6.484], [4.979, 5.143, 3.412], [6.486, 8.819, 9.477], [1.113, 10.567, 1.906], [4.026, 8.42, 10.482], [9.049, 0.3, 8.602], [1.048, 7.536, 2.565], [9.229, 8.44, 9.276]], "Y": [[7.354, 2.03, 4.371], [6.973, 6.4, 0.522], [0.235, 4.303, 1.638]], "Zr": [[6.289, 1.361, 10.212], [6.451, 9.779, 1.451], [3.184, 0.771, 10.405], [0.722, 3.479, 9.414], [8.379, 5.784, 8.26], [4.628, 1.72, 2.267], [4.889, 9.9, 4.539], [10.91, 0.318, 5.236], [9.861, 7.555, 5.391]]}}, "run_times": ["melt and quench on the learned potential PET-MAD-S 1.6 (with VASP's single points, to correct its pressure), 6 runs (95 to 101 atoms): 4,127 to 8,239 s each on 4 vCPUs (AMD EPYC, Intel Xeon).", "r²SCAN+rVV10 relaxation in VASP, 6 runs (95 to 101 atoms): 230 to 1,354 s each on 16 vCPUs (AMD EPYC, Intel Xeon).", "r²SCAN response to a field in VASP, 4 runs (95 to 101 atoms): 712 to 2,716 s each on 16 vCPUs (AMD EPYC, Intel Xeon).", "r²SCAN+rVV10 force constants in VASP, 4 runs (95 to 101 atoms): 374 to 827 s each on 16 vCPUs (AMD EPYC, Intel Xeon).", "r²SCAN+rVV10 elastic constants in VASP, 6 runs (95 to 101 atoms): 710 to 1,462 s each on 16 vCPUs (AMD EPYC, Intel Xeon).", "HSE06 levels in VASP, 4 runs (95 to 101 atoms): 199 to 212 s each on 16 vCPUs (AMD EPYC).", "r²SCAN optical spectrum in VASP, 4 runs (95 to 101 atoms): 436 to 775 s each on 16 vCPUs (AMD EPYC, Intel Xeon)."]}